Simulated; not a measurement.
{"formula": "ScZnIn2", "space_group": "Cmcm", "property": "electric field gradients and quadrupole couplings", "method": {"name": "r²SCAN", "program": "dft", "known_error": "In our tests on 74 crystals, 83 quadrupole couplings of various elements lay typically 10% from the measured ones, and within 25% four times in five, though small ones can be far off."}, "notes": ["The gradients are for atoms at rest. Vzz is the tensor's principal value of largest size. A coupling is the size of eQVzz/h, for the isotope's tabulated quadrupole moment Q (Stone, IAEA, INDC(NDS)-0833, 2021).", "Spin–orbit coupling is left out, which can move the gradients at and beside In. In our tests it moved some heavy elements' by next to nothing, and Bi's in Bi₂Se₃ by over half."], "caution": "Some of these results are doubtful; see the notes after them.", "values": {"sites": {"Sc": {"Vzz_1e21_V_per_m2": 1.52, "asymmetry": 0.52, "isotope": "45Sc", "quadrupole_coupling_size_MHz": 8.09, "highest_NQR_line_MHz": 1.69}, "Zn": {"Vzz_1e21_V_per_m2": 1.64, "asymmetry": 0.94, "isotope": "67Zn", "quadrupole_coupling_size_MHz": 4.84, "highest_NQR_line_MHz": 1.29}, "In": {"Vzz_1e21_V_per_m2": -6.7, "asymmetry": 0.7, "Vzz_axis": "towards a neighbouring Sc", "isotope": "115In", "quadrupole_coupling_size_MHz": 125, "highest_NQR_line_MHz": 20.0}}}, "structure": {"cell": {"a": 6.241, "b": 10.453, "c": 5.019}, "sites": [["Sc", "4c", 0, 0.1646, 0.25], ["Zn", "4c", 0, 0.6697, 0.25], ["In", "8g", 0.2401, 0.4134, 0.25]], "relaxed_in": "r²SCAN", "starting_structure": "a calculated one from the Open Quantum Materials Database"}, "ground_state": {"method": "r²SCAN", "program": "dft", "energy_above_hull_meV_per_atom": 65, "magnetic_order": "none"}, "notes_on_the_results": {"notes": ["By Löwdin's projections, In's p orbital along the axis of Vzz holds 0.89 electrons, and the two across it 0.82 each on average. These counts move charge from anions to cations, so they compare only between sites with like neighbours, and to about 0.03 electron. In our tests an imbalance of under 0.2 electron followed the gradient poorly.", "At Sc and Zn, a coarser mesh of k-points may change the gradient by up to a quarter, or by 0.04 × 10²¹ V/m² where it is small.", "Where the asymmetry is near 1, Vzz's sign and axis say little.", "The remaining notes are on the crystal's structure and ground state.", "The crystal lies 65 meV per atom above another structure of this formula, one from Alexandria in space group P4/mmm."]}, "run_times": {"this_property": ["r²SCAN single point with electric field gradients, 2 runs (8 atoms): 7 s (1,080 k-points) and 17 s (2,400 k-points) on 16 vCPUs.", "r²SCAN single point (8 atoms, 576 k-points): 21 s on 4 vCPUs (Intel Xeon).", "Together these used 7.8 vCPU-minutes."]}}